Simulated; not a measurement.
{"material": "amorphous B₅₄Si₄₆ oxynitride with 25% N", "nominal_atomic_percent": {"B": 21.28, "N": 15.15, "O": 45.45, "Si": 18.13}, "how_its_cells_were_made": "The learned potential PET-MAD-S 1.6 cooled 6 melts of about 99 atoms (starting temperature 3500 to 4400 K) at 96 to 120 K/ps, with its pressure corrected to DFT's, to 45% of their starting temperature, and then to 300 K in a few ps. VASP, in r²SCAN+rVV10 without spin, then relaxed each glass's atoms and volume at 0 K. Springs kept the hot anions from pairing. So fast a quench leaves more disorder than a real glass has, and the composition may really crystallise or unmix.", "caution": "Some of these results are doubtful; see the notes after them.", "cell": "Number 1 of 6. One cell's values scatter about the glass's.", "atoms_in_the_cell": {"B": 21, "N": 15, "O": 45, "Si": 18}, "structure": {"method": "A learned potential's quench, last relaxed in r²SCAN+rVV10 by our DFT code.", "cubic_cell_side_angstrom": 10.78, "positions_angstrom": {"B": [[5.85, 7.2, 6.72], [10.6, 1.94, 4.72], [8.74, 1.57, 6.55], [6.5, 6.25, 2.4], [2.71, 5.1, 2.99], [10.51, 2.38, 8.05], [1.67, 8.15, 1.74], [4.54, 9.32, 5.04], [8.04, 7.95, 3.45], [2.52, 9.66, 8.94], [3.84, 0.65, 7.68], [6.84, 6.19, 4.8], [0.31, 9.75, 8.01], [4.03, 0.24, 10.2], [4.81, 5.23, 5.65], [0.44, 9.27, 10.47], [3.23, 5.79, 9.35], [0.63, 3.59, 2.85], [9.6, 6.79, 8.64], [6.13, 10.01, 10.0], [1.61, 0.62, 3.48]], "N": [[1.06, 9.55, 9.2], [10.54, 3.2, 4.04], [3.33, 0.1, 8.93], [0.27, 3.42, 8.98], [5.57, 10.34, 5.03], [0.41, 3.14, 1.51], [4.72, 6.39, 6.5], [1.06, 1.11, 4.73], [1.51, 4.55, 3.49], [3.02, 8.48, 2.14], [2.62, 2.79, 10.5], [2.44, 5.39, 8.19], [6.0, 4.97, 4.9], [1.1, 9.84, 6.79], [7.33, 6.67, 3.56]], "O": [[6.88, 5.19, 1.65], [9.19, 1.28, 2.11], [6.93, 0.86, 3.16], [0.82, 0.54, 2.37], [2.81, 5.49, 10.59], [3.2, 8.49, 8.73], [7.53, 0.98, 6.51], [4.46, 6.41, 9.23], [5.38, 3.32, 2.81], [5.34, 6.9, 2.08], [5.43, 0.37, 10.23], [5.02, 3.89, 0.2], [7.24, 2.67, 1.15], [7.36, 9.09, 3.21], [10.54, 6.11, 4.66], [9.84, 9.3, 10.61], [7.47, 10.01, 9.65], [3.02, 1.04, 6.65], [2.04, 7.11, 6.3], [0.13, 1.34, 10.67], [9.69, 9.83, 8.03], [8.7, 7.63, 8.97], [5.48, 8.79, 10.13], [3.31, 10.77, 0.56], [0.67, 4.43, 6.43], [5.66, 2.33, 5.29], [10.51, 6.01, 8.32], [0.99, 8.53, 4.49], [5.81, 8.15, 7.72], [3.31, 4.48, 1.97], [9.19, 2.26, 7.69], [3.36, 9.33, 5.71], [5.14, 10.07, 2.27], [1.21, 8.89, 0.71], [0.84, 7.21, 2.33], [2.9, 0.17, 3.29], [9.55, 1.49, 5.47], [7.75, 3.13, 3.73], [3.53, 4.64, 5.72], [5.18, 0.78, 7.45], [3.25, 6.22, 3.58], [4.79, 8.25, 4.21], [9.39, 8.08, 3.48], [6.97, 7.01, 5.94], [0.63, 1.54, 7.46]], "Si": [[3.09, 5.94, 6.7], [7.83, 2.01, 2.52], [8.86, 9.33, 9.33], [1.47, 0.7, 6.36], [6.08, 3.78, 1.39], [4.75, 7.97, 8.96], [5.97, 0.92, 6.04], [3.56, 10.13, 2.02], [0.05, 7.43, 3.74], [6.2, 3.41, 4.21], [6.26, 10.23, 3.43], [0.42, 4.62, 4.8], [1.0, 2.79, 10.54], [10.65, 1.52, 1.5], [4.1, 7.45, 2.97], [0.88, 4.69, 8.04], [1.88, 8.66, 5.83], [3.39, 4.05, 0.42]]}}, "density": {"method": "The volume that VASP's r²SCAN+rVV10 gave after the learned potential's quench.", "known_error": "It was 4% from the measured density (root mean square) in 45 oxide glasses and dense films.", "g_per_cm3": 2.2}, "thermal_conductivity": {"method": "Calculated by the harmonic theory of Allen and Feldman, in r²SCAN+rVV10 without spin, by our plane-wave PAW DFT code. That relaxed the cell's atoms again at its volume, to 0.003 eV/Å, and found its force constants by perturbation theory, at 500 eV and Γ. They were interpolated to 4×4×4 wavevectors, with the long-ranged forces of the Born charges. A mode's diffusivity sums its couplings to the others by the heat flux, and we gave that sum's delta function a Gaussian's standard deviation of 2 meV, which is four spacings of the lower half of the modes. The modes have Bose–Einstein statistics, and the structure is frozen at every temperature. Anharmonicity, the long free paths of sound waves, any electrons' heat and a film's interfaces are left out.", "known_error": "It usually reads low, and it failed its check on films. For about 55 bulk oxide glasses at room temperature, it gave a median 0.8 of the measured value, and 0.65 to 1.1 for eight in ten. About a quarter of those were measured as diffusivities, which we multiplied by our own heat capacities. For 19 oxide and nitride films the median was 0.8 too, but that range was 0.5 to 1.6, and it predicted the changes between one laboratory's films no better than assuming none. In–Zn and In–Ga–Zn oxides read 0.45 to 0.75, and no oxide of Hf or Zr could be checked. Other temperatures are nearly unchecked, and the cold values can be much lower still, as Si₃N₄'s was at 100 K.", "at_300_k_w_per_m_k": 0.802, "along_x_y_and_z_at_300_k_w_per_m_k": [0.962, 0.686, 0.759], "by_temperature_w_per_m_k": {"100 K": 0.355, "150 K": 0.517, "200 K": 0.637, "250 K": 0.729, "300 K": 0.802, "400 K": 0.911, "500 K": 0.985, "600 K": 1.04}}, "dielectric_response": {"method": "Perturbation theory in r²SCAN+rVV10 by our DFT code, on a shifted 2×2×2 mesh, with the ions' part from the harmonic modes at Γ. One soft mode can dominate that part in a cell.", "known_error": "These weren't themselves checked against measurements. In 356 oxide cells both constants were a median 2% above those of a method in VASP, whose static constant erred by about 25% against measured oxides. That one was 1.6 to 1.8 times too high for five of nine films with much La or Zr, and only 0.4 to 0.6 of the four highest measured constants, those of Nb₂O₅, SrTa₂O₆, LaLuO₃ and a bismuth borate.", "electronic_dielectric_constant": 2.5, "static_dielectric_constant": 4.38, "mean_born_charges_e": {"B": 2.14, "N": -1.9, "O": -1.66, "Si": 3.24}}, "notes_on_the_results": {"caution": ["In this cell, as last relaxed in r²SCAN+rVV10 by our DFT code, boron has only two neighbours within 2 Å at 1 of 21 sites. The learned potential's fast quench often leaves such atoms, which a real glass needn't have. In r²SCAN+rVV10, cells with them typically have a harmonic mode at 1,800 to 2,100 cm⁻¹, which cells without them lack."]}, "run_times": ["r²SCAN+rVV10 relaxation, perturbation theory with a field and Allen–Feldman sums in our DFT code (99 atoms): 334 s on 16 vCPUs (AMD EPYC)."]}